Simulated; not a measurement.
{"formula": "CdTi(PO4)2", "space_group": "C2/m", "property": "refractive index and optical absorption", "method": {"name": "r²SCAN by independent particles, moved to HSE06's gap, without excitons, local fields, phonons or spin–orbit coupling", "program": "dft", "known_error": "In our tests on 54 crystals with direct gaps over 1.2 eV, it missed the refractive index measured below the gap by 3% on average, while Abbe numbers were about a quarter too high, and absorption near the edge was often only half the measured."}, "notes": ["The onsets share the error of HSE06's gap. In our tests on 25 oxides of early transition metals to which it gave 2 to 4 eV, HSE06 missed the measured gap, mostly an edge of absorption, by 0.4 eV on average, and was usually too wide.", "Coordinates of k are in the reciprocal axes of the conventional cell.", "The remaining notes are on the crystal's structure and ground state.", "The gap in r²SCAN is typically 20 to 30% too narrow, by our tests."], "structure": {"cell": {"a": 8.04, "b": 5.263, "c": 6.865, "beta": 91.92}, "sites": [["Cd", "2a", 0, 0, 0], ["Ti", "2c", 0, 0, 0.5], ["P", "4i", 0.3482, 0, 0.2696], ["O", "4i", 0.2264, 0, 0.4374], ["O", "4i", 0.2645, 0, 0.0708], ["O", "8j", 0.0396, 0.2599, 0.706]], "relaxed_in": "r²SCAN", "starting_structure": "a calculated one from the Alexandria database"}, "values": {"refractive_index_at_long_wavelengths": 1.85, "electronic_permittivity": 3.43, "refractive_index_at_589_nm": 1.9, "refractive_index_at_589_nm_by_polarisation": {"along b": 1.86, "at 24° from c": 1.88, "at 22° from a": 1.95}, "birefringence_at_long_wavelengths": 0.086, "birefringence_at_589_nm": 0.095, "abbe_number": 26, "onset_of_direct_absorption_at_1_per_μm_eV": 4.06, "onset_above_band_gap_eV": 0.16, "onset_of_direct_absorption_at_10_per_μm_eV": 4.6, "direct_absorption_at_589_nm_per_μm": 0, "efficiency_of_an_ideal_solar_cell_0.5_μm_thick_by_direct_absorption_percent": 0.0}, "ground_state": {"method": "r²SCAN", "program": "dft", "energy_above_hull_meV_per_atom": 5, "magnetic_order": "none"}, "notes_on_the_results": {"notes": ["Every transition is moved up by 1.31 eV, which makes the least direct gap 3.93 eV, as in HSE06. The band gap in HSE06 is 3.90 eV, and without phonons nothing is absorbed between the two.", "The transition across r²SCAN's least direct gap, at the zone-boundary point k = (1, 0, 0), is forbidden or nearly so: its Kane energy 2|p|²/m is under 0.01 eV. No transition at that point up to 3.0 eV higher has a mean Kane energy of 1 eV.", "Some polarisation reaches 1 per μm at 4.01 eV, and at 4.55 eV all of them do, a spread of 0.54 eV. The first polarisation lies along b and the last at 3° from a, 90° apart.", "Up to 11 eV, the mean ε₂, smoothed by 0.1 eV, has peaks of 3.9 at 5.4 eV, 1.8 at 7.1 eV and 2.5 at 8.2 eV."]}, "run_times": {"this_property": ["HSE06 single point with band energies (12 atoms, 75 k-points, bands at 5 k-points): 12 s on 16 vCPUs (AMD EPYC).", "r²SCAN single point with independent-particle optics (12 atoms, 120 k-points, 60-point k-mesh for the optics, 84 bands, k·p interpolation between the k-points): 81 s on 4 vCPUs (Intel Xeon).", "r²SCAN single point with independent-particle optics (12 atoms, 120 k-points, 1 k-point for the optics, 24 empty bands): 39 s on 4 vCPUs (Intel Xeon).", "Together these used 11 vCPU-minutes."]}}